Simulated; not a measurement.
{"formula": "YScPtAg", "space_group": "P4mm", "property": "Bader charges", "method": {"name": "r²SCAN, with Bader's analysis of the density", "program": "our DFT code", "known_error": "In our tests on over 100 crystals, our DFT code's and VASP's mean charges of an element differed by 0.01 e in the median, and by about 0.3 e at most, in perchlorates, where our DFT code's match a calculation with all the electrons."}, "notes": ["A Bader charge is not an oxidation state: in a salt it's usually smaller, and in an alloy it also counts how the atoms share the space.", "Our own script averages the atoms' charges, and gives any maximum of the density on a bond between two like atoms of a non-metal or metalloid to those atoms.", "Electrons between the atoms, as in an electride, count as an atom's unless the density has a maximum there.", "The values leave out spin–orbit coupling."], "structure": {"cell": {"a": 3.428, "c": 7.007}, "sites": [["Y", "1a", 0, 0, 0], ["Sc", "1a", 0, 0, 0.4689], ["Pt", "1b", 0.5, 0.5, 0.2597], ["Ag", "1b", 0.5, 0.5, 0.7084]], "relaxed_in": "r²SCAN", "starting_structure": "a calculated one from the Alexandria database"}, "values": {"mean_charges_e": {"Y": 1.66, "Sc": 1.62, "Pt": -1.96, "Ag": -1.33}, "mean_basin_volumes_Å3": {"Y": 15.7, "Sc": 11.1, "Pt": 28.3, "Ag": 27.3}}, "ground_state": {"method": "r²SCAN", "program": "our DFT code", "energy_above_hull_meV_per_atom": 56, "magnetic_order": "none"}, "run_times": {"this_property": ["Our DFT code, r²SCAN single point with Bader charges (4 atoms, 2,560 k-points): 25 s on 4 vCPUs (AMD EPYC)."]}}